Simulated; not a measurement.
{"formula": "Li2CaGeBr6", "space_group": "C2/c", "property": "refractive index and optical absorption", "method": {"name": "r²SCAN+rVV10 by independent particles, moved to HSE06's gap, without excitons, local fields, phonons or spin–orbit coupling", "program": "dft", "known_error": "In our tests on 54 crystals with direct gaps over 1.2 eV, it missed the refractive index measured below the gap by 3% on average, while Abbe numbers were about a quarter too high, and absorption near the edge was often only half the measured."}, "notes": ["The onsets rest on HSE06's gap, which is too narrow in such halides, and leave out excitons, which lower a real edge and so take back part of that error. In our tests on five, that gap lay from 1.5 eV under the measured edge of absorption to 0.3 above it.", "Coordinates of k are in the reciprocal axes of the conventional cell.", "The remaining notes are on the crystal's structure and ground state.", "The gap of a halide in r²SCAN+rVV10 is typically 25 to 35% too narrow, by our tests."], "values": {"refractive_index_at_long_wavelengths": 1.93, "electronic_permittivity": 3.71, "refractive_index_at_589_nm": 1.99, "refractive_index_at_589_nm_by_polarisation": {"at 9° from a": 1.97, "along b": 1.98, "nearly perpendicular to the ab plane": 2.02}, "birefringence_at_long_wavelengths": 0.039, "birefringence_at_589_nm": 0.049, "abbe_number": 20, "onset_of_direct_absorption_at_1_per_μm_eV": 4.53, "onset_above_band_gap_eV": 0.09, "onset_of_direct_absorption_at_10_per_μm_eV": 4.64, "direct_absorption_at_589_nm_per_μm": 0, "efficiency_of_an_ideal_solar_cell_0.5_μm_thick_by_direct_absorption_percent": 0.0}, "structure": {"cell": {"a": 12.943, "b": 12.384, "c": 7.241, "beta": 100.06}, "sites": [["Li", "8f", 0.1735, 0.0888, 0.3179], ["Ca", "4e", 0, 0.4078, 0.25], ["Ge", "4e", 0, 0.775, 0.25], ["Br", "8f", 0.1233, 0.2468, 0.1097], ["Br", "8f", 0.1248, 0.4196, 0.6203], ["Br", "8f", 0.1254, 0.084, 0.6398]], "relaxed_in": "r²SCAN+rVV10", "starting_structure": "a calculated one from the Alexandria database"}, "ground_state": {"method": "r²SCAN+rVV10", "program": "dft", "energy_above_hull_meV_per_atom": 28, "magnetic_order": "none"}, "notes_on_the_results": {"notes": ["Every transition is moved up by 0.55 eV, which makes the least direct gap 4.46 eV, as in HSE06. That is also its band gap, to within 0.02 eV.", "The transition across r²SCAN+rVV10's least direct gap, at a point near k = (0.75, 0, −0.23), is weak: its Kane energy 2|p|²/m is 0.05 eV, as a mean over polarisations. The first transition at that point whose mean Kane energy is 1 eV or more lies 0.17 eV higher.", "Some polarisation reaches 1 per μm at 4.51 eV, and at 4.59 eV all of them do, a spread of 0.09 eV. The first polarisation lies along b and the last perpendicular to the ab plane, 90° apart.", "Up to 11 eV, the mean ε₂, smoothed by 0.1 eV, has peaks of 7.1 at 4.9 eV and 6.1 at 6.3 eV."]}, "run_times": {"this_property": ["HSE06 single point with band energies (20 atoms, 12 k-points, bands at 6 k-points): 37 s on 16 vCPUs (Intel Xeon).", "r²SCAN+rVV10 single point with independent-particle optics (20 atoms, 30 k-points, 15-point k-mesh for the optics, 183 bands, k·p interpolation between the k-points): 38 s on 16 vCPUs (Intel Xeon).", "r²SCAN+rVV10 single point with independent-particle optics (20 atoms, 30 k-points, 1 k-point for the optics, 60 empty bands): 15 s on 16 vCPUs (AMD EPYC).", "Together these used 24 vCPU-minutes."]}}